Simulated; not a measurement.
{"formula": "Fr2LiEuBr6", "space_group": "Fm-3m", "property": "effective masses", "method": {"name": "r²SCAN+rVV10 without spin–orbit coupling or phonons, as the bare bands' conductivity masses, averaged over each edge's carriers at 300 K", "program": "The DFT code and BoltzTraP2 26.3.1", "known_error": "We have no test on magnets or on bands as narrow as its electrons', whose masses depend strongly on the functional, and whose real carriers often hop as small polarons."}, "notes": ["The distance to the next band is the least at one k-point, among the states within 0.1 eV of the edge.", "The masses are averaged over magnetic domains.", "Spin–orbit coupling on its heavy atoms can change the masses markedly.", "The moments are held in their order, which a real crystal may have lost at 300 K. Another order, even of nearly the same energy, can halve or double a heavy mass.", "The remaining notes are on the crystal's structure and ground state.", "Nearly all the compounds of Fr from which the hull is built are copies of like elements' compounds, so a missing competing phase is likelier than usual.", "r²SCAN puts Eu's filled 4f levels too high, which narrows the gap of a compound of divalent Eu or closes it, and its volume can be 5% too small. It also binds trivalent Eu too weakly, by about 0.6 eV for each Eu atom beyond its usual error, in our test against measurement.", "Beside the open 4f shell of trivalent Ce, Eu or Yb, the gap in r²SCAN+rVV10 usually opens at the 4f levels, and was 4 to 8 times too narrow in our tests on five oxides.", "r²SCAN+rVV10 can choose the wrong magnetic order, or give one to a crystal that really has none."], "caution": "Some of these results are doubtful; see the notes after them.", "structure": {"cell": {"a": 11.102}, "sites": [["Fr", "8c", 0.25, 0.25, 0.25], ["Li", "4a", 0, 0, 0], ["Eu", "4b", 0.5, 0.5, 0.5], ["Br", "24e", 0.2445, 0, 0]], "relaxed_in": "r²SCAN+rVV10", "starting_structure": "a guess, made by putting other elements into another crystal's structure, with its cell estimated from like compounds, by learned potentials and a fit to DFT's volumes"}, "values": {"electron_mass_mₑ": 11, "electron_density_of_states_mass_mₑ": 5.4, "effective_density_of_conduction_states_at_300_K_per_cm3": 3.2e+20, "distance_to_the_next_conduction_band_of_its_spin_eV": 4.2, "hole_mass_mₑ": 2.4, "hole_density_of_states_mass_mₑ": 7.1, "effective_density_of_valence_states_at_300_K_per_cm3": 4.7e+20, "distance_to_the_next_valence_band_of_its_spin_eV": 0.0}, "ground_state": {"method": "r²SCAN+rVV10", "program": "dft", "energy_above_hull_meV_per_atom": 0, "magnetic_order": "antiferromagnetic"}, "notes_on_the_results": {"notes": ["The gap of these bands, 0.20 eV, is well under HSE06's, 1.41, so their edges may be other states than the real ones, or have other shapes.", "The magnetic cell is twice as large as the crystal's primitive cell. That folds the bands, so the next band can be the same one, brought from another wavevector.", "The remaining notes are on the crystal's structure and ground state.", "Its Eu has a moment of about 6 μB, which marks it as trivalent, or nearly so. The real trivalent ion has no moment in its ground state, since its orbital moment, which is left out here, cancels its spin. r²SCAN+rVV10 also puts its one empty majority-spin 4f level at or just above the Fermi level, which closes any real gap or makes it far too narrow.", "The spins lie 7.8 Å or more apart and hardly couple, so they would be paramagnetic at all but the lowest temperatures.", "A distortion to a lower symmetry strains the crystal by up to 1.2%, which is averaged out in the structure that is given."]}, "run_times": {"this_property": ["r²SCAN+rVV10 single point with band energies, 6 runs (20 atoms, 64 k-points, spin-polarised): from 2.0 min (bands at 16 k-points) to 14 min (bands at 254 k-points) on 16 vCPUs, summing to 31 min.", "BoltzTraP2, band interpolation and Boltzmann transport (20 atoms, 26 bands, 429 irreducible k-points): 12 s on 4 vCPUs (AMD EPYC).", "Together these used 8.3 vCPU-hours."]}}